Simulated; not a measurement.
{"formula": "Ag2InGaTe4", "space_group": "I-4", "property": "point defect", "of": {"defect": "N on Te's site"}, "method": {"name": "HSE06 supercell at one k-point, with the atoms held where r²SCAN+rVV10 left them after a search in PBEsol, and corrected for its size", "program": "VASP 6.6.1, with our DFT code for the band gap and the permittivities, and pydefect 0.10.1 for the correction", "known_error": "Only two deep acceptors' levels were checked, which were 0.06 and 0.13 eV deeper than measured."}, "notes": ["Charges from +1 to −1 were calculated, in a supercell of 48 atoms whose images lie 11.9 Å apart. There, at one mean-value k-point, away from Γ, VASP relaxed ten defect structures with PBEsol, and then, with r²SCAN+rVV10, the best at each charge that the defect held. A relaxation stops, often at its first step in the second functional, once it is predicted to gain under 4 meV more in the first or 8 meV in the second, and that gain is counted. One that runs out of steps may have up to 50 meV left. The size correction (after Kumagai and Oba) uses a static permittivity of 11.9 to 12.5 by axis.", "Only the nearest neighbours are listed, so longer bonds may be left out.", "A shallow level's depth isn't the hybrid's own, since the model takes its mass and permittivity from the study in r²SCAN.", "The remaining notes are on the crystal's structure and ground state.", "r²SCAN+rVV10 puts Cu's and Ag's filled d levels too high, so such a compound's gap is typically 0.6 to 1.1 eV too narrow, and can close.", "With spin–orbit coupling a gap in r²SCAN+rVV10 is usually too narrow, so it needn't be nearer the real one than the gap without."], "caution": "Some of these results are doubtful; see the notes after them.", "values": {"host_band_gap_eV": 1.13, "stable_charges": [0, -1], "transition_levels": [{"charges": "0/-1", "above_valence_band_eV": 0.04, "below_conduction_band_eV": 1.09, "kind": "shallow acceptor"}]}, "structure": {"cell": {"a": 6.398, "c": 12.418}, "sites": [["Ag", "2a", 0, 0, 0], ["Ag", "2c", 0, 0.5, 0.25], ["In", "2b", 0, 0, 0.5], ["Ga", "2d", 0, 0.5, 0.75], ["Te", "8g", 0.2373, 0.2573, 0.8697]], "relaxed_in": "r²SCAN+rVV10", "starting_structure": "a calculated one from the Materials Project"}, "ground_state": {"method": "r²SCAN+rVV10", "program": "our DFT code", "energy_above_hull_meV_per_atom": 2, "magnetic_order": "none"}, "notes_on_the_results": {"notes": ["VASP then ran HSE06 on two of the defect's structures and on the perfect cell, with the atoms held. Those are the states that were stable in r²SCAN or might become so, and the hybrid hasn't tested any other charge. The valence-band top is the perfect cell's highest level, moved by r²SCAN's step from its k-point to the true top, and the gap of 1.1 eV is HSE06's by our DFT code. These values leave out spin–orbit coupling, which narrows the ground state's gap by 0.19 eV.", "As the Fermi level rises through the gap, the defect's charge goes from 0 to −1. (0/−1) is shallow: no deeper state of its hole was found, and a hydrogen-like model with a calculated band mass of 0.44 free-electron masses binds it by roughly 0.041 eV. No positive state was found to be stable in the gap.", "Counting from the valence-band top, the study from r²SCAN+rVV10's energies, in the same gap, has (0/−1) shallow, about 0.041 eV from the valence-band top by a hydrogen-like model.", "At a charge of −1, it has 1 Ga at 1.89 Å, 1 In at 2.13 Å and 2 Ag at 2.23 Å, where Te had 1 Ga at 2.63 Å, 2 Ag at 2.77 Å and 1 In at 2.80 Å, and lies 0.3 Å off the site, and 2 Ag atoms have moved 0.8 Å towards the defect's site.", "In HSE06 some of the charge is in a band at a charge of 0, so that state is left out.", "These further numbers aren't settled. A state at a charge of 0 isn't counted, since some of the charge is in a band. If it is counted, then by HSE06's own states, at 0 and −1, (0/−1) lies 0.07 eV inside the valence band. The energy of so spread a hole depends on the cell. At its one k-point, the perfect crystal's highest filled level lies 0.22 eV below the valence-band top, and the hole gains up to 0.09 eV by exchange with itself."]}, "run_times": {"this_property": ["Our DFT code, r²SCAN single point, 2 runs (8 atoms): 10 s (36 k-points) and 18 s (144 k-points) on 4 vCPUs (AMD EPYC).", "Our DFT code, r²SCAN single point with band energies, 3 runs (8 atoms): from 9 s (75 k-points, bands at 4 k-points) to 27 s (5×5×5 k-mesh, bands at 80 k-points) on 4 vCPUs (AMD EPYC), summing to 49 s.", "Our DFT code, HSE06 single point, 2 runs (8 atoms, 75 k-points): 35 to 38 s each on 16 vCPUs (AMD EPYC).", "Our DFT code, r²SCAN DFPT Γ-point phonons, permittivity and Born charges with their ground state (8 atoms, 144 k-points, further k-points of its own for the field's response): 1.9 min on 16 vCPUs (AMD EPYC).", "pydefect, finite-size charge corrections, 10 runs: 2 to 3 s each on 4 vCPUs (AMD EPYC), summing to 27 s.", "Its runs, timed or not, include those on the perfect crystal, and the semilocal search for the defect's structures."]}}